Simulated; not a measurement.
{"formula": "Sr2Pt2Cd", "space_group": "Immm", "property": "surface energy and work function", "of": {"face": "(0 1 1)", "termination": "half a plane of Cd, with Pt at 1.36 Å beneath it as cut"}, "method": {"name": "r²SCAN on a slab", "program": "dft", "known_error": "In our r²SCAN tests, work functions were 0.2 eV too low on average and up to 0.7 (37 faces of 16 crystals), and five elements' mean surface energies within 21% of measurement; compounds' are untested."}, "notes": ["The surface stress is rough: in our test on one face of a metal, it went from 0.8 to 1.9 N/m with the mesh and the thickness.", "The cut leaves half of one plane on each side, and a face that ends in a whole plane can have very different values.", "The slab is bare and stoichiometric. A learned potential (PET-OMat) chose its cut and starting positions, from which r²SCAN relaxed it. A reconstruction may have been missed, and no other thickness was tried.", "The values leave out spin–orbit coupling."], "structure": {"cell": {"a": 4.552, "b": 5.966, "c": 9.168}, "sites": [["Sr", "4i", 0, 0, 0.2996], ["Pt", "4g", 0, 0.2726, 0], ["Cd", "2b", 0, 0.5, 0.5]], "relaxed_in": "r²SCAN", "starting_structure": "a measured one from the Crystallography Open Database", "slab": {"atoms": 30, "thickness_A": 15.0, "surface_cell": {"a": 5.92, "b": 8.75, "gamma": 73.9}}}, "values": {"surface_energy_J_per_m2": 0.74, "work_function_eV": 3.26, "tensile_surface_stress_averaged_over_directions_N_per_m": 0.6, "outer_atoms_move_out_from_slab_middle_A": {"Cd": -0.09}}, "ground_state": {"method": "r²SCAN", "program": "dft", "energy_above_hull_meV_per_atom": 1, "magnetic_order": "none"}, "notes_on_the_results": {"notes": ["The cut breaks 16.1 Sr–Cd (3.50 to 3.57 Å), 8.0 Pt–Cd (2.80 Å), 8.0 Sr–Pt (3.19 Å), 8.0 Sr–Sr (3.86 Å) and 4.0 Pt–Pt (3.25 Å) bonds per nm², for the two new faces together.", "Another cut of this face gives 0.79 J/m², as the mean of its two sides."]}, "run_times": {"this_property": ["The learned potential PET-OMat, first guess at the structure, which DFT may not use (5 atoms): 12 s on 4 vCPUs (AMD EPYC).", "The learned potential PET-OMat, screening and relaxations of candidate slabs, 3 runs (at most 112 atoms): from 33 s (1 face) to 1.8 min (12 faces) on 16 vCPUs, summing to 3.0 min.", "r²SCAN relaxation in a fixed cell (15 atoms, 56 k-points, cell with vacuum, 4 steps): 58 s on 4 vCPUs (Intel Xeon 6975P-C).", "r²SCAN relaxation in a fixed cell, 4 runs (cell with vacuum, 4 steps): from 34 s (20 atoms, 49 k-points) to 79 s (30 atoms, 35 k-points) on 16 vCPUs, summing to 3.6 min.", "r²SCAN single point, 4 runs: from 57 s (5 atoms, 1,600 k-points) to 1.7 min (5 atoms, 1,872 k-points) on 4 vCPUs (Intel Xeon), summing to 5.7 min.", "r²SCAN single point, 4 runs: from 16 s (10 atoms, 960 k-points) to 2.0 min (30 atoms, 70 k-points, cell with vacuum) on 16 vCPUs, summing to 3.5 min.", "r²SCAN single point, 2 runs: 4 s (10 atoms, 910 k-points) and 5 s (40 atoms, 60 k-points, cell with vacuum) on one H100 GPU.", "Together these used 3.2 vCPU-hours and 9 s of an H100.", "These runs were for 5 cuts of its faces together."]}}